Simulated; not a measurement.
{"formula": "Ca2MgPd3", "space_group": "R-3m", "property": "orbital make-up of the electronic states", "method": {"name": "r²SCAN, with Löwdin's projections of the states", "program": "our DFT code", "known_error": "In our tests on 61 crystals, our DFT code and VASP agreed within 0.05 eV on a centre and 1 point on a share nine times in ten, but another choice of orbitals often changes a share by 10 to 60% of itself, and typically moves a centre by 0.1 eV, or by 0.3 for an early metal's d and 0.7 for a metal's p."}, "notes": ["Our DFT code projects the states on free atoms' orbitals, made orthogonal by Löwdin's method, and our own script averages over energy, so counts and shares are approximate.", "A shell's centre is the mean energy of the middle 80% of its filled states, over all its element's atoms, and its marks are the means around their 10% and 90% points. Its count includes its share of the bonds, so a formally empty shell has one too.", "Energies are from the Fermi level, and states are counted down to −12 eV. A shell may have gaps between its marks, so its centre is a mean and needn't be a level. Weight in a distant band can pull a mark far out, and the centre too.", "Densities of states are of both spins, and are converged to about 5%, except beside narrow peaks and in dips. Those at the Fermi level are averaged over about 0.1 eV, so beside a steep edge they take in its tail.", "The empty d shell of Ca is projected on for the shares, and not for the counts.", "The d shell of Ca is wide enough to take in part of the neighbours' states, so its weight at the Fermi level can be too high."], "caution": "Some of these results are doubtful; see the notes after them.", "structure": {"cell": {"a": 5.721, "c": 12.486}, "sites": [["Ca", "6c", 0, 0, 0.3728], ["Mg", "3a", 0, 0, 0], ["Pd", "9d", 0.5, 0, 0.5]], "relaxed_in": "r²SCAN", "starting_structure": "a calculated one from the Alexandria database"}, "values": {"filled_shells": {"Pd 4d": {"electrons_per_atom": 9.6, "centre_eV": -2.97, "lower_mark_eV": -4.0, "upper_mark_eV": -1.8}}, "states_at_the_fermi_level_per_eV_per_atom": 0.32, "mean_states_per_eV_per_atom_in_ranges_from_the_fermi_level": {"−1.5 to 0 eV": 0.36, "−0.3 to 0 eV": 0.32, "0 to 0.3 eV": 0.34, "0 to 1.5 eV": 0.5}, "shares_at_the_fermi_level_percent": {"Ca 3d": 26, "Pd 4d": 16, "the rest": 58}, "states_at_the_fermi_level_per_eV_per_atom_of_its_element": {"Ca 3d": 0.24, "Pd 4d": 0.1}}, "ground_state": {"method": "r²SCAN", "program": "our DFT code", "energy_above_hull_meV_per_atom": 0, "magnetic_order": "none"}, "notes_on_the_results": {"notes": ["Within 1.5 eV of the Fermi level the density of states, per eV and atom and averaged over about 0.1 eV, is highest (0.72) at +1.20 eV. Within 1.5 eV of the Fermi level it is lowest (0.27) at −1.25 eV.", "The rest of the states lies in shells that aren't named, such as most elements' outer s, or in no orbital, as between the atoms. At the Fermi level it is so large that the named shells are a poor description. Most metals' empty p shells aren't projected on, so their neighbours' counts and shares take in part of that weight."]}, "run_times": {"this_property": ["Our DFT code, r²SCAN single point with density of states, 2 runs (6 atoms, 8×8×8 k-mesh, 14×14×14 k-mesh for the density of states): 11 to 12 s each on 16 vCPUs (AMD EPYC).", "Of these, the runs added for the analysis of the shells (methods run: r²SCAN) used 2.9 vCPU-minutes.", "Of these, the runs added for the analysis of the Fermi level (methods run: r²SCAN) used 3.2 vCPU-minutes.", "A calculation may also rest on runs that weren't added for it."]}}